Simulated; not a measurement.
{"formula": "MgHgS2", "space_group": "P3m1", "property": "point defect", "of": {"defect": "Hg vacancy"}, "method": {"name": "r²SCAN supercell at one k-point, searched from several starting structures in PBEsol, corrected for its size, and set against HSE06's band edges", "program": "VASP 6.6.1, with our DFT code for the band edges and the permittivity, and pydefect 0.10.1 for the correction"}, "notes": ["Charges from +4 to −2 were calculated, in a supercell of 48 atoms whose images lie 10.6 Å apart. There, at one mean-value k-point, away from Γ, VASP relaxed 40 defect structures with PBEsol, and then, with r²SCAN, the best at each charge that the defect held. A relaxation stops, often at its first step in the second functional, once it is predicted to gain under 4 meV more in the first or 8 meV in the second, and that gain is counted. One that runs out of steps may have up to 50 meV left. The size correction (after Kumagai and Oba) uses a static permittivity of 10.0 to 12.1 by axis.", "The band edges are HSE06's, by our DFT code, 1.7 eV apart. Aligned by the mean electrostatic potential, HSE06's valence-band top lies 0.37 eV below r²SCAN's, and its conduction-band bottom 0.20 eV above r²SCAN's, whose gap is 1.16 eV with the supercell's settings. These values leave out spin–orbit coupling, which narrows the ground state's gap by 0.03 eV. Unless it is said below, a deep level stays put while those edges move, so its depth changes by that edge's shift.", "Only the nearest neighbours are listed, so longer bonds may be left out."], "caution": "Some of these results are doubtful; see the notes after them.", "values": {"stable_charges": null, "transition_levels": null, "formation_energy_with_fermi_level_at_valence_band_top_eV": null, "formation_energy_with_fermi_level_in_mid_gap_eV": null}, "structure": {"cell": {"a": 4.108, "c": 6.66}, "sites": [["Mg", "1a", 0, 0, 0], ["Hg", "1b", "1/3", "2/3", 0.4892], ["S", "1a", 0, 0, 0.6309], ["S", "1b", "1/3", "2/3", 0.105]], "relaxed_in": "r²SCAN", "starting_structure": "a calculated one from the Open Quantum Materials Database"}, "ground_state": {"method": "r²SCAN", "program": "our DFT code", "energy_above_hull_meV_per_atom": 40, "magnetic_order": "none"}, "notes_on_the_results": {"notes": ["The defect's levels aren't settled, since at a charge of +3 the whole cell rearranged. Started from the same rearrangement, the perfect supercell gains nothing that matters in PBEsol, so the rearrangement is the defect's own, and reaches too far for this cell.", "The study goes on without counting those runs of the defect, so none of the numbers below is settled. As the Fermi level rises through the gap, the defect's charge goes from +2 to 0, then −1, then −2. (+2/0) lies 0.59 eV above the valence-band top and 1.14 eV below the conduction-band bottom. It takes more than one electron at once (negative U), and there the charge +1 lies 0.17 eV higher. (0/−1) lies 0.92 eV above the valence-band top and 0.81 eV below the conduction-band bottom. (−1/−2) lies 0.95 eV above the valence-band top and 0.77 eV below the conduction-band bottom: its hole traps itself on a single S (one with 3 Mg neighbours). That comes from the closed shell's own orbital, counted from the band edge, which avoids the self-interaction that spreads such a carrier. This level moves with that edge, so HSE06's shift is no part of its depth.", "At a charge of −2, its 4 nearest S (at first 2.55 Å away) move by up to 0.3 Å inwards. At a charge of 0, one S atom nearby moves 1.0 Å towards the site, and then has 1 S at 2.10 Å and 1 Mg at 2.52 Å, while one other S atom moves 1.0 Å towards the site. At a charge of +2, one S atom nearby moves 1.8 Å towards the site, and then has 2 S at 2.08 Å. At a charge of −1 the defect has the trapped hole. 78% of its orbital is on one S. The S's 3 bonds to Mg, of 2.39 Å, lengthen by 0.13 Å.", "Formation energy, not settled: 1.84 eV with the Fermi level in mid-gap (0.65 eV at the valence-band top and 0.25 eV at the conduction-band bottom), under the conditions of growth that favour the defect most, with a chemical potential, counted from the element at 0 K, of −0.48 eV for Hg, in equilibrium with elemental S and solid HgS from the Materials Project. Under the conditions that favour it least, it costs 0.48 eV more. These energies put the crystal 40 meV per atom above its competing phases of other formulas, so it is taken as level with them, which narrows the chemical potentials' range or fixes them.", "At a charge of −1 the defect can capture an electron from the conduction-band bottom, which frees 0.77 eV. Its luminescence isn't settled, since its levels aren't, so these numbers are only for information. The atoms then move, by 3.3 amu^½ Å in mass-weighted distance, and give 0.55 eV to phonons, so the emission peaks at 0.22 eV. Of that relaxation, 0.18 eV is the correction for the cell's size, mostly for the ions' polarisation beyond it. The motion and its forces are only those within the cell. By the forces that set off that motion, the phonons' mean energy is 33 meV, and so the Huang–Rhys factor is 16. That makes the band 0.32 eV wide at half its height in the cold, and 0.42 eV at 300 K. The two states' parabolas cross 0.02 eV up, which is the classical barrier to capture without light. Any error in HSE06's gap passes into these energies.", "At a charge of +4, +3, +2 and 0 at least one starting structure didn't settle, or rearranged the whole cell, and is left out. At a charge of 0 or above, the vacancy's holes can bond the anions around it in many ways. So further starting structures brought those anions together, or moved one towards the empty site. The most promising new structures, if any, were also relaxed in r²SCAN, and count where it finds them clearly lower. A still lower one isn't ruled out.", "These further numbers aren't settled. Another state at a charge of +3 isn't counted, since the whole cell rearranged. If it is counted, then by r²SCAN's own states, at +4, +3, +2, +1, 0 and −2, without the trapped one, (+3/+2) lies 0.34 eV above the valence-band top.", "The remaining notes are on the crystal's structure and ground state.", "Another structure of this formula, one from Alexandria in space group Pna2_1, lies 5 meV per atom below the crystal.", "Without spin–orbit coupling, a narrow gap in r²SCAN of a compound of Sb, Te, Hg or Tl can be too wide as well as too narrow."], "on_the_method": {"known_error": "This sort of defect wasn't checked systematically, but donors' levels deeper than 0.1 eV were 0.4 eV from measured ones on average, and anion vacancies' 0.6 eV; formation energies were 0.5 eV off for Schottky and Frenkel pairs, nearly all in halides, and a like calculation of neutral oxygen vacancies was 0.8 eV off."}}, "run_times": {"this_property": ["Our DFT code, r²SCAN single point (4 atoms, 144 k-points): 5 s on 4 vCPUs (Intel Xeon).", "Our DFT code, HSE06 single point (4 atoms, 196 k-points): 22 s on 16 vCPUs (Intel Xeon).", "Our DFT code, r²SCAN single point with band energies (4 atoms, 240 k-points, bands at 4 k-points): 5 s on 4 vCPUs (Intel Xeon).", "Our DFT code, r²SCAN DFPT Γ-point phonons, permittivity and Born charges with their ground state (4 atoms, 288 k-points, 1,125-point k-mesh for the density and further k-points of its own for the field's response): 25 s on 16 vCPUs (AMD EPYC).", "pydefect, finite-size charge corrections, 45 runs: 2 to 5 s each on 4 vCPUs, summing to 1.9 min.", "Its runs, timed or not, include those on the perfect crystal, and any on an element, but not those behind its hull of competing phases."]}}